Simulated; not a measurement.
{"formula": "MnTiO3", "space_group": "Cmcm", "property": "lattice thermal conductivity", "of": {"temperature_K": 600}, "method": {"name": "the phonons' Boltzmann equation with three-phonon, four-phonon and isotope scattering but none by spins, and wave-like tunnelling between branches, on forces from r²SCAN+U", "program": "The DFT code, phono3py 4.13 and FourPhonon 1.3, with our own scripts for the force constants", "known_error": "In our tests near 300 K, some in PBEsol, crystals that were too anharmonic for this method or had imaginary modes came out at 0.3 to 4 times the measured value."}, "notes": ["The crystal is taken as perfectly ordered, and any mixing of its elements on one kind of site, as in a solid solution, would usually lower the conductivity, and greatly if their masses differ widely.", "The forces are those of the antiferromagnetic state that was calculated, at 0 K. Heat that the spins carry is left out, and so is their scattering of phonons. That scattering would lower the lattice's part, above all where the spins are disordered. In our test at 300 K, MnF₂, MnO and MnTe, and NiO and Fe₂O₃ with a U, came out at 0.7 to 1.4 times their measured conductivities, but Cr₂O₃ at 3.4 times.", "An element's sites are numbered in the order in which the structure lists them.", "Wavevectors q are in the reciprocal axes of the conventional cell. After ≡ comes the shortest equivalent one.", "The remaining notes are on the crystal's structure and ground state.", "In our tests on oxides of divalent Mn or Ni, the gap in r²SCAN with a U was mostly too narrow, by up to 1.8 eV.", "r²SCAN+U can choose the wrong magnetic order, or give one to a crystal that really has none."], "caution": "Some of these results are doubtful; see the notes after them.", "values": {"conductivity_W_per_m_K": null}, "structure": {"cell": {"a": 5.413, "b": 10.552, "c": 5.358}, "sites": [["Mn", "4c", 0, 0.087, 0.25], ["Ti", "4c", 0, 0.4352, 0.25], ["O", "4c", 0, 0.2733, 0.25], ["O", "8e", 0.2652, 0, 0]], "relaxed_in": "r²SCAN+U (U = 1.7 eV on Mn and 1.4 eV on Ti)", "starting_structure": "a calculated one from the Open Quantum Materials Database"}, "ground_state": {"method": "r²SCAN+U", "program": "dft", "energy_above_hull_meV_per_atom": 86, "magnetic_order": "antiferromagnetic"}, "notes_on_the_results": {"notes": ["The conductivity isn't settled, since at 600 K the calculated widths of its phonons are on average 8.8% of their frequencies, and we trust this perturbation theory only up to 8%. The fitted force constants give no imaginary phonon.", "The solution itself came to 2.97 W/(m K), as a mean over directions. That and the figures below may be far off, and count as no values. In our tests, crystals that were too anharmonic mostly came out at 0.4 to 0.9 times their measured conductivities, but CuI at 4 times. The force constants were fitted to the forces in 64 randomly displaced supercells, with Born charges found by perturbation theory with PBEsol+U, on the crystal as relaxed in that, with a U of 3.9 eV on Mn.", "By direction, the solution came to 2.56 W/(m K) along a, 2.18 along b and 4.17 along c.", "The heat capacity is 2.50 MJ/(m³ K). In displacements as large as classical thermal motion's, the cubic forces are 22% of the harmonic ones. The strongest bonds set that figure, which says little of a loosely held atom. Over all the modes, most of which carry little heat, the phonons' widths are on average 8.8% of their frequencies. Four-phonon collisions make 33% of the scattering of those that carry the heat.", "Half of the heat is carried by phonons below 61 cm⁻¹, and nine tenths below 505, in a spectrum that reaches 995 and whose widest gap runs from 692 to 890. Half is carried by free paths of over 9.4 nm, in modes that hold 1.2% of the heat capacity. Half is carried by phonons that are faster than 4.0 km/s, and half by those that live longer than 2.6 ps. These medians follow whichever modes still carry the heat, so more scattering can raise them.", "By frequency, in steps of 100 cm⁻¹ from zero, the shares of the heat are 63, 7, 4, 5, 10 and 6%, with 5% above 600. By branch, counted from the lowest at each wavevector, the first 6 carry 20, 33, 11, 3, 3 and 1%, and the other 24 together 31%.", "These are the 8 modes with the largest shares of the heat on this mesh of 990 wavevectors, each with its number of equivalent wavevectors, its frequency, speed and lifetime, and their joint share: branch 2 at q = (1/9, 0, 1/11), ×4, 42 cm⁻¹, 4.8 km/s, 33 ps, 5.7%; branch 2 at q = (1/9, 1/5, 1/11), ×8, 44 cm⁻¹, 4.5 km/s, 20 ps, 5.3%; branch 3 at q = (0, 0, 1/11), ×2, 45 cm⁻¹, 7.6 km/s, 11 ps, 2.4%; branch 1 at q = (1/9, 1/5, 1/11), ×8, 34 cm⁻¹, 3.2 km/s, 12 ps, 1.6%; branch 3 at q = (0, 1/5, 0), ×2, 49 cm⁻¹, 7.7 km/s, 6.0 ps, 1.5%; branch 3 at q = (1/9, 0, 0), ×2, 50 cm⁻¹, 7.0 km/s, 6.5 ps, 1.5%; branch 2 at q = (1/9, 1/5, 2/11), ×8, 57 cm⁻¹, 4.5 km/s, 6.6 ps, 1.4%; branch 2 at q = (2/9, 1/5, 1/11), ×8, 56 cm⁻¹, 4.7 km/s, 5.8 ps, 1.4%. The modes nearest Γ also stand for the longer waves that the mesh misses, so their shares, and those of the lowest frequencies, depend on the mesh. The four-phonon rates are sampled at random, so the lifetime and share of a mode that is scattered mostly that way can be far off.", "It would be 60% higher without four-phonon scattering, the same with one isotope of each element, and the same by relaxation times, which treat every collision as resisting the flow. Tunnelling between modes gives 19% of it, or 0.56 W/(m K), which is left out of the shares of the heat above. Our own correction for the longest sound waves, which phono3py's mesh samples poorly, gives 8% of the conductivity. In grains of 100 nm, whose walls scatter every phonon, it is 2.53 W/(m K), or 85% as much. That includes 0.56 W/(m K) of tunnelling, which was calculated again with the walls' scattering added to the modes' widths. Of the heat in those grains, tunnelling aside, half is carried below 78 cm⁻¹ and nine tenths below 536, and the lowest three branches carry 55%. With tunnelling, the conductivity within such a grain is 2.14 W/(m K) along a, 1.93 along b and 3.52 along c. Tunnelling isn't calculated again for the mean values without four-phonon scattering and with one isotope of each element, but is held at 0.56 W/(m K).", "By the fitted force constants, the lowest optical mode at Γ is 82 cm⁻¹, moving the atoms mostly along a, with 76% of its kinetic energy on O (57% on O1 and 19% on O2), 14% on Mn and 10% on Ti; and the lowest mode of the waves that double the cell, at the zone-boundary point q = (1, 0, 0) ≡ (0, 1, 0), is 42 cm⁻¹, moving the atoms mostly along c, with 47% of its kinetic energy on Mn, 29% on Ti and 25% on O (23% on O2). A mode can be low because its atoms are heavy, so these shares needn't show which atom is held most loosely.", "At 600 K its phonons are strongly damped. Heat then also shifts their frequencies, which is left out, and can change the value by a third or more.", "A separate calculation of its harmonic spectrum, by frozen waves, found no imaginary mode at its own wavevectors.", "The remaining notes are on the crystal's structure and ground state.", "The crystal lies 86 meV per atom above another structure of this formula, a measured one (COD 9007384) in space group R-3.", "In rougher runs, whose k-points may differ, another magnetic order lies only 1.2 meV per Mn above the one that is given, and has a gap in r²SCAN+U that is about 0.4 eV wider."]}, "run_times": {"this_property": ["Drawing of randomly displaced supercells: 2 s on 4 vCPUs (AMD EPYC).", "r²SCAN+U single point, 62 runs (spin-polarised): from 8 s (100 atoms, 1 k-point) to 92 s (100 atoms, 2×2×2 k-mesh) on 16 vCPUs, summing to 25 min.", "r²SCAN+U single point, 6 runs (60 atoms, 2 k-points, spin-polarised): 17 to 27 s each on 4 vCPUs, summing to 2.0 min.", "PBEsol+U single point (20 atoms, 36 k-points, spin-polarised): 12 s on 4 vCPUs (Intel Xeon).", "PBEsol+U single point (20 atoms, 144 k-points, spin-polarised): 11 s on 16 vCPUs (AMD EPYC).", "PBEsol+U relaxation (20 atoms, 36 k-points, spin-polarised, 5 steps): 9 s on 16 vCPUs (Intel Xeon).", "PBEsol+U single point with band energies, 2 runs (20 atoms, 144 k-points, spin-polarised): 8 s (bands at 15 k-points) and 53 s (bands at 72 k-points) on 16 vCPUs.", "PBEsol+U DFPT permittivity and Born charges with their ground state (20 atoms, 48 k-points, further k-points of its own for the field's response, spin-polarised): 87 s on 16 vCPUs (Intel Xeon).", "phono3py and FourPhonon, phonon Boltzmann transport with three-phonon scattering and randomly sampled four-phonon processes, after a fit of force constants to given forces (10 atoms, 990 three-phonon q-points): 5.2 min on 16 vCPUs (Intel Xeon).", "Together these used 9.1 vCPU-hours."]}}